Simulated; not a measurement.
{"layers_of": "CHC", "formula": "C2H", "series": "Only the coverage changes.", "face": "Pt(111)", "about": "Part of a network of reactions for the thermal atomic layer deposition of Pt on itself. The slab was cut from the crystal at rev-vdW-DF2's lattice (a = 3.954 Å), and is 6.8 Å thick, with its lowest 50% of atoms held. In rev-vdW-DF2's tests of this slab with Cl, CO and an adatom, a finer k-mesh than the energies' moved an energy of adsorption by up to 0.02 eV (1.5%), a wider cell (where the site was the same) by 0.03 eV (1.7%), and more held layers by 0.04 eV (2.7%), where the percentages are of those energies' mean size.", "method": "Plane-wave PAW DFT in our DFT code. rev-vdW-DF2 made the structures and vibrations, from starts that learned potentials proposed, and r²SCAN+rVV10, optB88-vdW and RPBE are single points on those structures. optB88-vdW is close kin to rev-vdW-DF2, so their agreement shows little. RPBE has no dispersion, so it binds large fragments too weakly, to the slab and to each other. A star marks what is adsorbed. Energies are electronic, with no zero-point energy unless they say so. PET-MAD ran with D3 dispersion. The slab is Pt76, with its lowest 38 atoms held, in a cell of 1.29 nm² by 25 Å, with a dipole correction. Its k-mesh is 2×2 shifted for structures and 3×3 shifted for energies, which are extrapolated from a Gaussian smearing of 0.2 eV. Each energy had a search for lower electronic states. rev-vdW-DF2's also tested for a magnet, and the other methods have spin only where it found one. Each layer is the lowest that was found with every copy whole and touching the slab, and with no atom of the slab over about 1.8 Å from its site. It has to repeat with the cell, so an order that doesn't fit is missed. Copies may not come within bonding distance, of about 1.25 single bonds, except by metal, Si or B atoms, or as bare P. Nothing here tests a layer against breaking up, or against a compound of the film.", "known_errors": ["Against 9 binding energies of H, O and small molecules on Ru, Rh and Ir, derived from measurements, the mean absolute error was 0.33 eV (29% of the mean size) in rev-vdW-DF2, 0.49 (43%) in r²SCAN+rVV10, 0.33 (29%) in optB88-vdW and 0.29 (25%) in RPBE. In rev-vdW-DF2, all of them were too strong. RPBE's error is mostly that of NH₃ and two alkanes, which it binds too weakly or not at all. In rev-vdW-DF2, 7 differences between them of over 0.2 eV (0.61 on average) were 25% off, and 100% had the right sign. So rev-vdW-DF2 missed our pass mark (0.2 eV and 25%, with differences under 50% off and 85% right in sign). Trends between faces are barely tested. No measured case had a halogen, a precursor or a large ligand, or was on Mo or a compound.", "Against the 7 densest layers seen in vacuum on Ru and Rh, the mean absolute error was 0.10 of a layer (17% of the mean size) in rev-vdW-DF2, 0.14 (23%) in r²SCAN+rVV10, 0.10 (17%) in optB88-vdW and 0.08 (14%) in RPBE. Ours end where one more molecule binds by under 30 kT, partly at assumed temperatures, and Cl's and Br's were 56% and 31% too dense in rev-vdW-DF2, though slow sticking may limit the measured ones. Against 2 measured falls of binding with coverage on Ru, the mean absolute error was 0.18 eV (41% of the mean size) in rev-vdW-DF2, 0.15 (34%) in r²SCAN+rVV10, 0.18 (40%) in optB88-vdW and 0.07 (16%) in RPBE. So rev-vdW-DF2 met our pass mark (20% in the layers, and 0.2 eV and 50% in the falls). No measured case was of a large ligand, or on Mo or a compound.", "For 42 random fragments and faces, a search twice as long from another seed differed by 0.010 eV a copy on average over 216 counts (4% of their mean change with coverage), and 0.24 at worst, where no atom of the slab had moved by over 0.8 Å. Where one had, it was 0.037 eV a copy on average over 69 counts (11% of their mean change with coverage), and 0.23 at worst.", "In 54 random cases with no spin in the narrower cells, VASP's r²SCAN+rVV10 gave the changes in a copy's mean energy with coverage within 0.011 eV of this program's on average (2.4% of their mean size), and 0.05 eV at worst."], "search": "At each count the learned potential PET-MAD began 64 to 96 relaxations, of ordered and random arrangements and of changes to the lowest. Another learned potential also ranked the lowest, with short anneals. DFT relaxed up to 5 of each count, and a lower one may exist.", "reaction": "2 CH4(g) → CHC* + 3.5 H2(g)", "how_to_read": "A further copy's energy is the mean for those added since the row before. Structures have z from the clean slab's highest atom. Distances between copies leave out H. Only the last listed copy vibrates, with everything else still, and it needn't be a typical one.", "clean_face_in_rev-vdW-DF2": {"sides_Å": [[12.19, 0.0], [-6.09, 10.55]], "repeats_of_its_smallest_cell": 19, "work_function_eV": 5.95, "highest_atoms_Å": "Pt -1.60 6.85 -2.30; Pt -1.92 9.63 -2.30; Pt 1.61 0.18 -2.30; Pt 1.29 2.96 -2.30; Pt 0.96 5.74 -2.30; Pt 0.64 8.51 -2.30; Pt 3.85 1.85 -2.30; Pt 3.53 4.63 -2.30; Pt 3.21 7.40 -2.30; Pt 2.89 10.18 -2.30; Pt 6.42 0.74 -2.30; Pt 6.10 3.52 -2.30; Pt 5.78 6.29 -2.30; Pt 5.45 9.07 -2.30; Pt 8.66 2.40 -2.30; Pt 8.34 5.18 -2.30; Pt -4.17 7.96 -2.30; Pt 11.23 1.29 -2.30; Pt -1.28 4.07 -2.30; Pt -3.20 6.67 0.00; Pt -3.52 9.45 0.00; Pt 0.01 0.00 0.00; Pt -0.31 2.78 0.00; Pt -0.63 5.56 0.00; Pt -0.96 8.34 0.00; Pt 2.25 1.67 0.00; Pt 1.93 4.45 0.00; Pt 1.61 7.23 0.00; Pt 1.29 10.01 0.00; Pt 4.82 0.56 0.00; Pt 4.50 3.34 0.00; Pt 4.18 6.12 0.00; Pt 3.86 8.89 0.00; Pt 7.06 2.23 0.00; Pt 6.74 5.01 0.00; Pt 6.42 7.78 0.00; Pt 9.63 1.12 0.00; Pt 9.31 3.89 0.00"}, "layers": [{"copies": 1, "per_nm²": 0.8, "each_further_copy_eV": {"rev-vdW-DF2": 2.92, "r²SCAN+rVV10": 2.94, "optB88-vdW": 3.05, "RPBE": 3.72, "range": "0.80 eV, 25% of their mean size (0.13 eV without RPBE)", "signs": "agree"}, "in_rev-vdW-DF2": {"copies_by_their_bonds": {"C to 2 Pt; C to 3 Pt": 1}, "bonds_to_the_slab_Å": {"C–Pt": "1.89 to 2.20"}, "mean_bader_charge_e": -0.24, "work_function_eV": 5.6, "largest_move_of_a_slab_atom_Å": 0.23, "the_last_copy's_wavenumbers_cm-1": "189 272 320 368 477 719 828 1494 3165", "structure_Å": "C -1.33 -0.15 1.16; C -2.56 -0.29 1.66; H -3.09 -0.35 2.60"}}, {"copies": 4, "per_nm²": 3.1, "mean_of_all_copies_eV": {"rev-vdW-DF2": 2.99, "r²SCAN+rVV10": 3.1, "optB88-vdW": 3.06, "RPBE": 3.7}, "in_rev-vdW-DF2": {"copies_by_their_bonds": {"C to 2 Pt; C to 3 Pt": 4}, "bonds_to_the_slab_Å": {"C–Pt": "1.96 to 2.17"}, "to_the_nearest_other_copy_Å": "3.02 to 3.15", "mean_bader_charge_e": -0.29, "work_function_eV": 4.96, "largest_move_of_a_slab_atom_Å": 1.08, "the_last_copy's_wavenumbers_cm-1": "333 366 434 490 561 748 1003 1233 3068", "structure_Å": "C -1.25 6.81 1.37; C -0.17 7.58 1.80; H -0.09 8.14 2.74; C 2.45 8.94 1.15; C 2.49 10.26 1.62; H 2.28 10.65 2.62; C 8.09 4.87 1.25; C 8.12 3.52 1.63; H 8.39 3.09 2.60; C 7.31 9.12 1.18; C 7.40 7.89 1.84; H 6.90 7.59 2.77"}}, {"copies": 6, "per_nm²": 4.7, "mean_of_all_copies_eV": {"rev-vdW-DF2": 3.05, "r²SCAN+rVV10": 3.18, "optB88-vdW": 3.11, "RPBE": 3.74}, "in_rev-vdW-DF2": {"copies_by_their_bonds": {"C to 2 Pt; C to 3 Pt": 6}, "bonds_to_the_slab_Å": {"C–Pt": "1.92 to 2.22"}, "to_the_nearest_other_copy_Å": "3.01 to 3.27", "mean_bader_charge_e": -0.3, "work_function_eV": 4.48, "largest_move_of_a_slab_atom_Å": 1.25, "the_last_copy's_wavenumbers_cm-1": "314 357 486 516 572 768 1024 1316 3071", "structure_Å": "C -1.27 6.91 1.42; C -0.24 7.71 1.93; H -0.30 8.35 2.82; C 2.48 9.08 1.21; C 2.52 10.40 1.65; H 2.27 10.81 2.64; C 8.17 5.01 1.31; C 8.44 3.72 1.77; H 8.90 3.39 2.70; C 7.24 9.18 1.19; C 7.33 7.96 1.87; H 6.84 7.66 2.80; C 5.65 2.04 1.47; C 4.58 1.47 2.05; H 4.21 0.98 2.95; C 3.02 4.91 1.47; C 3.07 6.22 1.94; H 3.62 6.59 2.80"}}, {"copies": 7, "per_nm²": 5.4, "mean_of_all_copies_eV": {"rev-vdW-DF2": 3.11, "r²SCAN+rVV10": 3.25, "optB88-vdW": 3.16, "RPBE": 3.8}, "in_rev-vdW-DF2": {"copies_by_their_bonds": {"C to 2 Pt; C to 3 Pt": 7}, "bonds_to_the_slab_Å": {"C–Pt": "1.91 to 2.19"}, "to_the_nearest_other_copy_Å": "2.95 to 3.39", "mean_bader_charge_e": -0.3, "work_function_eV": 4.3, "largest_move_of_a_slab_atom_Å": 1.13, "the_last_copy's_wavenumbers_cm-1": "352 376 447 485 537 735 976 1265 3074", "structure_Å": "C -1.27 6.93 1.42; C -0.23 7.72 1.94; H -0.27 8.37 2.82; C 2.42 8.97 1.24; C 2.41 10.19 1.90; H 1.97 10.42 2.87; C 8.16 5.06 1.31; C 8.51 3.85 1.89; H 9.10 3.67 2.80; C 7.29 9.08 1.12; C 7.33 7.92 1.87; H 6.83 7.64 2.80; C 5.71 1.96 1.60; C 4.52 1.52 2.02; H 4.01 1.09 2.88; C 3.10 4.90 1.42; C 3.09 6.19 1.93; H 3.64 6.57 2.79; C -0.47 1.27 1.34; C 0.64 2.07 1.61; H 0.88 2.66 2.51"}}, {"copies": 8, "per_nm²": 6.2, "mean_of_all_copies_eV": {"rev-vdW-DF2": 3.3, "r²SCAN+rVV10": 3.45, "optB88-vdW": 3.35, "RPBE": 4.01}, "in_rev-vdW-DF2": {"copies_by_their_bonds": {"C to 2 Pt; C to 3 Pt": 7, "C to 1 Pt; C to 2 Pt": 1}, "bonds_to_the_slab_Å": {"C–Pt": "1.90 to 2.26"}, "to_the_nearest_other_copy_Å": "2.81 to 3.26", "mean_bader_charge_e": -0.3, "work_function_eV": 4.16, "largest_move_of_a_slab_atom_Å": 1.68, "the_last_copy_is_bonded": "C to 2 Pt; C to 3 Pt", "the_last_copy's_wavenumbers_cm-1": "337 404 418 519 617 788 1018 1278 3025", "structure_Å": "C 7.23 9.05 1.14; C 7.23 7.88 1.88; H 6.67 7.62 2.78; C 5.54 1.77 1.47; C 4.64 2.11 2.41; H 4.36 1.63 3.36; C 2.42 9.00 1.42; C 2.45 10.37 1.69; H 2.13 10.86 2.61; C 1.09 1.55 1.24; C -0.03 1.34 1.93; H -0.39 1.26 2.95; C -1.40 7.13 1.46; C -0.30 7.81 2.01; H -0.44 8.58 2.78; C 5.18 5.10 1.23; C 4.24 5.53 2.09; H 4.07 6.04 3.03; C 8.19 4.92 1.36; C 8.34 3.60 1.78; H 8.86 3.23 2.67; C 0.78 5.29 1.41; C -0.32 4.49 1.70; H -0.90 4.51 2.63"}}, {"copies": 9, "per_nm²": 7.0, "mean_of_all_copies_eV": {"rev-vdW-DF2": 3.42, "r²SCAN+rVV10": 3.58, "optB88-vdW": 3.44, "RPBE": 4.12}, "in_rev-vdW-DF2": {"copies_by_their_bonds": {"C to 2 Pt; C to 3 Pt": 7, "C to 2 Pt (×2)": 1, "C to 1 Pt; C to 2 Pt": 1}, "bonds_to_the_slab_Å": {"C–Pt": "1.92 to 2.37"}, "to_the_nearest_other_copy_Å": "2.83 to 3.02", "mean_bader_charge_e": -0.3, "work_function_eV": 4.2, "largest_move_of_a_slab_atom_Å": 1.68, "the_last_copy_is_bonded": "C to 1 Pt; C to 2 Pt", "the_last_copy's_wavenumbers_cm-1": "108 285 323 392 432 532 781 1716 3219", "structure_Å": "C 5.38 5.23 1.25; C 4.41 5.56 2.11; H 4.23 5.99 3.09; C 8.39 5.14 1.43; C 8.74 3.96 2.09; H 9.50 3.88 2.87; C 2.45 8.97 1.36; C 2.41 10.32 1.69; H 2.09 10.73 2.65; C 0.18 4.65 1.05; C 1.18 5.10 1.90; H 1.55 4.53 2.76; C 1.04 1.70 1.26; C -0.05 1.67 2.03; H -0.41 1.85 3.03; C -1.19 7.11 1.47; C -0.11 7.74 2.09; H -0.27 8.46 2.89; C 7.12 9.11 1.29; C 7.31 7.91 1.95; H 6.75 7.52 2.80; C -1.37 10.55 0.68; C -2.67 10.73 1.21; H -2.89 10.63 2.28; C 5.38 2.64 2.50; C 6.22 2.08 3.27; H 6.44 1.61 4.22"}}, {"copies": 10, "per_nm²": 7.8, "mean_of_all_copies_eV": {"rev-vdW-DF2": 3.71, "r²SCAN+rVV10": 3.91, "optB88-vdW": 3.74, "RPBE": 4.43}, "in_rev-vdW-DF2": {"copies_by_their_bonds": {"C to 2 Pt; C to 3 Pt": 5, "C to 1 Pt; C to 3 Pt": 3, "C to 1 Pt": 1, "C to 1 Pt; C to 2 Pt": 1}, "bonds_to_the_slab_Å": {"C–Pt": "1.92 to 2.41"}, "to_the_nearest_other_copy_Å": "2.67 to 2.96", "mean_bader_charge_e": -0.27, "work_function_eV": 4.19, "largest_move_of_a_slab_atom_Å": 1.66, "the_last_copy_is_bonded": "C to 1 Pt; C to 3 Pt", "the_last_copy's_wavenumbers_cm-1": "220 356 380 393 466 490 765 1503 3221", "structure_Å": "C 5.33 9.45 1.52; C 5.25 10.64 2.20; H 5.90 10.86 3.05; C 5.33 1.88 1.63; C 5.08 0.70 2.14; H 4.89 0.09 3.01; C -0.39 7.82 2.62; C -0.07 7.62 3.79; H 0.24 7.46 4.80; C 5.69 6.22 1.43; C 5.98 4.98 2.00; H 6.66 4.75 2.83; C 10.82 4.15 1.27; C 9.85 3.53 2.03; H 9.34 3.85 2.94; C 2.84 4.19 2.12; C 1.70 4.72 2.23; H 0.90 5.20 2.78; C 7.76 0.80 1.41; C 8.32 1.13 2.55; H 8.03 1.45 3.55; C 2.83 7.49 0.95; C 2.61 8.75 1.47; H 2.73 9.10 2.50; C -2.88 8.16 1.23; C -3.83 7.40 1.91; H -3.70 6.81 2.81; C 1.00 1.73 1.10; C 2.02 1.66 1.91; H 2.45 1.47 2.89"}}], "denser_layers": "With 11 copies PET-MAD's relaxations left no such layer: two copies came within bonding distance (22 starts); one of the slab's atoms left its site (10 starts). DFT didn't try that count. So the last row is where the search ended, and a real layer may saturate before or after it.", "lower_structures": ["In rev-vdW-DF2, with 9 in the cell, a start in which one of the slab's atoms left its site ended 0.21 eV a cell lower, so that layer is at best metastable.", "In rev-vdW-DF2, with 10 in the cell, a start in which one of the slab's atoms left its site ended 0.95 eV a cell lower, so that layer is at best metastable."], "doubts": ["Some of these results are doubtful; see the notes after them."], "notes_on_the_results": {"doubts": ["With 4, 6, 7, 8, 9, 10 in the cell, atoms of the slab move by up to 1.7 Å, which the listed structures don't show. So those energies include a lifting of atoms or a rebuilding of the face, which wasn't searched for itself. They can lie several eV a cell above the lowest, so no further copy's energy is listed between such a row and the next."]}, "run_times": ["a search for a fragment's layers with the learned potential PET-MAD (112 atoms): 2,925 s on 16 vCPUs (AMD EPYC).", "anneals by molecular dynamics, and relaxations with a learned potential, and not DFT, 7 runs (79 to 106 atoms): 97 to 161 s each on one shared H100.", "relaxations with a learned potential, and not DFT, 7 runs (79 to 106 atoms): 1 to 4 s each on one shared H100.", "rev-vdW-DF2 relaxation of a slab in our DFT code, 31 runs (76 to 106 atoms): 85 to 605 s each on 16 vCPUs (AMD EPYC, Intel Xeon).", "rev-vdW-DF2 single point on a slab in our DFT code, with a search for lower electronic states, 9 runs (76 to 106 atoms): 26 to 1,809 s each on 16 vCPUs (AMD EPYC, Intel Xeon).", "r²SCAN+rVV10 single point on a slab in our DFT code, with a search for lower electronic states, 8 runs (76 to 106 atoms): 201 to 926 s each on 16 vCPUs (AMD EPYC, Intel Xeon).", "optB88-vdW single point on a slab in our DFT code, with a search for lower electronic states, 8 runs (76 to 106 atoms): 90 to 193 s each on 16 vCPUs (AMD EPYC, Intel Xeon).", "RPBE single point on a slab in our DFT code, with a search for lower electronic states, 8 runs (76 to 106 atoms): 68 to 207 s each on 16 vCPUs (AMD EPYC, Intel Xeon).", "rev-vdW-DF2 force constants of an adsorbate by finite differences in our DFT code, 7 runs (79 to 106 atoms): 366 to 1,284 s each on 16 vCPUs (AMD EPYC, Intel Xeon)."]}